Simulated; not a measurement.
{"formula": "RbVP2S7", "space_group": "C2", "property": "electric field gradients and quadrupole couplings", "method": {"name": "r²SCAN+rVV10", "program": "dft", "known_error": "In our tests on 74 crystals, none a known magnet or with a U, 83 quadrupole couplings lay typically 10% from the measured ones, but small ones can be far off, and in four salts with nearly degenerate d orbitals Fe's Mössbauer splittings were mostly 1.6 to 3 times too large."}, "notes": ["The gradients are for atoms at rest. Vzz is the tensor's principal value of largest size. A coupling is the size of eQVzz/h, for the isotope's tabulated quadrupole moment Q (Stone, IAEA, INDC(NDS)-0833, 2021). A site's number counts its element's sites in the structure's order.", "The gradients are those of the magnetic state, whose order, uneven filling of the orbitals or slight distortion can give a site a gradient or an asymmetry that the structure's symmetry forbids. Where it makes a site's atoms differ, the largest is given. An NQR line leaves out the hyperfine field of that order, which would split it.", "The remaining notes are on the crystal's structure and ground state.", "Without a U, the gap in r²SCAN+rVV10 of a compound with moments on an open d shell can be several times too narrow.", "r²SCAN+rVV10 can choose the wrong magnetic order, or give one to a crystal that really has none."], "structure": {"cell": {"a": 8.589, "b": 9.572, "c": 6.431, "beta": 97.83}, "sites": [["Rb", "2a", 0, 0, 0], ["V", "2b", 0, 0.3837, 0.5], ["P", "4c", 0.198, 0.7398, 0.5851], ["S", "2b", 0, 0.875, 0.5], ["S", "4c", 0.1322, 0.5672, 0.7286], ["S", "4c", 0.1602, 0.3589, 0.2116], ["S", "4c", 0.1915, 0.221, 0.6732]], "relaxed_in": "r²SCAN+rVV10", "starting_structure": "a calculated one from the Materials Project"}, "values": {"sites": {"Rb": {"Vzz_1e21_V_per_m2": 3.02, "asymmetry": 0.52, "isotope": "87Rb", "quadrupole_coupling_size_MHz": 9.75, "highest_NQR_line_MHz": 5.09}, "V": {"Vzz_1e21_V_per_m2": -7.59, "asymmetry": 0.23, "Vzz_axis": "at 81° to its shortest bond (to S)", "isotope": "51V", "quadrupole_coupling_size_MHz": 9.54, "highest_NQR_line_MHz": 2.03}, "P": {"Vzz_1e21_V_per_m2": 3.31, "asymmetry": 0.31}, "S1": {"Vzz_1e21_V_per_m2": -19.9, "asymmetry": 0.6, "isotope": "33S", "quadrupole_coupling_size_MHz": 33.5, "highest_NQR_line_MHz": 17.7}, "S2": {"Vzz_1e21_V_per_m2": 18.1, "asymmetry": 0.29, "isotope": "33S", "quadrupole_coupling_size_MHz": 30.3, "highest_NQR_line_MHz": 15.4}, "S3": {"Vzz_1e21_V_per_m2": 17.1, "asymmetry": 0.3, "isotope": "33S", "quadrupole_coupling_size_MHz": 28.7, "highest_NQR_line_MHz": 14.6}, "S4": {"Vzz_1e21_V_per_m2": 17.0, "asymmetry": 0.32, "isotope": "33S", "quadrupole_coupling_size_MHz": 28.4, "highest_NQR_line_MHz": 14.5}}}, "ground_state": {"method": "r²SCAN+rVV10", "program": "dft", "energy_above_hull_meV_per_atom": 0, "magnetic_order": "antiferromagnetic"}, "notes_on_the_results": {"notes": ["By Löwdin's projections, V's d orbitals hold 3.61 electrons, and dxy + dx²−y² − (dxz + dyz)/2 − dz² is −0.51, with z along the axis of Vzz. These counts move charge from anions to cations, so they compare only between sites with like neighbours, and to about 0.03 electron. A positive imbalance makes Vzz more positive, but uneven p orbitals, which aren't counted, often outweigh it."]}, "run_times": {"this_property": ["r²SCAN+rVV10 single point with electric field gradients (22 atoms, 80 k-points, spin-polarised): 38 s on 16 vCPUs (AMD EPYC).", "r²SCAN+rVV10 single point (22 atoms, 80 k-points, spin-polarised): 42 s on 16 vCPUs (AMD EPYC).", "Together these used 21 vCPU-minutes."]}}